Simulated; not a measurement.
{"formula": "SrFe2Cl8", "space_group": "C2/c", "property": "magnetic ground state among collinear orders", "method": {"name": "r²SCAN+U+rVV10 (U = 2.5 eV on Fe)", "program": "dft", "known_error": "On oxides and halides with a U in our tests, it told rightly whether a magnet has a net moment or is an antiferromagnet in 158 of 184, missed measured ordered moments by 0.3 μB on average, and gave an order to 10 of 11 that really have none. Its competing phases and elements may have used any of our builds. Put on one zero, their energies agreed within 0.13 meV per atom in nine of ten, but about one magnetic run in fifty ended in another state."}, "notes": ["The moments are spins alone, and a site's is that within a sphere whose radius is about 0.4 of its atom's shortest bond.", "A label such as Cl1 counts that element's sites, in the structure's order.", "In our tests on five chlorides and bromides, the gap in r²SCAN with a U was up to 1.5 eV too narrow."], "caution": "Some of these results are doubtful; see the notes after them.", "values": {"magnetic_order": "antiferromagnetic", "kind_of_order_is_decided_in_this_method": true, "net_moment_μB_per_formula_unit": 0.0, "site_moments_μB": {"Fe": [3.86, -3.86], "Cl1": [0.12, -0.12], "Cl2": [0.18, -0.18], "Cl3": [0.13, -0.13], "Cl4": [0.14, -0.14]}, "list_of_orders": [{"order": "the ground state's order (spins opposed in none of the Fe–Fe pairs at 4.96 Å, all at 5.14 Å and all at 5.81 Å)", "energy_meV_per_magnetic_atom": -7.5}, {"order": "spins opposed in all of the Fe–Fe pairs at 4.96 Å, none at 5.14 Å and all at 5.81 Å", "energy_meV_per_magnetic_atom": -6.1}, {"order": "spins opposed in all of the Fe–Fe pairs at 4.96 Å, all at 5.14 Å and all at 5.81 Å", "energy_meV_per_magnetic_atom": -5.9}, {"order": "spins opposed in none of the Fe–Fe pairs at 4.96 Å, none at 5.14 Å and all at 5.81 Å", "energy_meV_per_magnetic_atom": -4.6}, {"order": "parallel spins", "energy_meV_per_magnetic_atom": 0}]}, "structure": {"cell": {"a": 16.172, "b": 9.243, "c": 10.84, "beta": 131.02}, "sites": [["Sr", "4e", 0, 0.0358, 0.25], ["Fe", "8f", 0.0975, 0.2684, 0.0548], ["Cl", "8f", 0.0707, 0.1661, 0.6123], ["Cl", "8f", 0.1078, 0.4824, -0.011], ["Cl", "8f", 0.1485, 0.2543, 0.3012], ["Cl", "8f", 0.194, 0.1087, 1.0403]], "relaxed_in": "r²SCAN+U+rVV10 (U = 2.5 eV on Fe)", "starting_structure": "a calculated one from the Alexandria database"}, "ground_state": {"method": "r²SCAN+U+rVV10", "program": "dft", "energy_above_hull_meV_per_atom": 56}, "notes_on_the_results": {"notes": ["By their coarse meshes of k-points, the list's energies can be several meV off.", "The crystal's relaxation moved far from the starting structure.", "Another structure of this formula, one built by analogy with a form of SrAl₂Cl₈, in space group I4_1/acd, lies 5 meV per atom below the crystal.", "Spins are parallel out to 4.98 Å, and opposed in all of the Fe–Fe pairs at 5.12 Å and in none at 5.57 Å. The spins form (101) layers 1.1 to 1.6 Å apart, two up and two down.", "This is the lowest state found from 16 collinear starts. The list's distances and energies, per Fe, are from rougher runs with fewer k-points, on the structure relaxed from parallel spins. With the two compared states relaxed and with the full k-points, this state lies 7.6 meV per Fe below parallel spins. The list leaves out further states, from −4.4 up."]}}